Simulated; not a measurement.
{"material": "amorphous TiO₂", "defect": "interstitial Na", "method": "These results are calculated by density functional theory, in the hybrid HSE06 unless a key names another functional. The film is modelled by 6 periodic cells, with no surface, which were chosen from 8 for a low energy and a wide gap. First the learned potential PET-MAD-S 1.6 quenched them from the melt at about 50 K/ps, with springs to keep hot anions from pairing. r²SCAN then aged each by keeping whichever of over 100 local disturbances lowered it, and r²SCAN+rVV10 relaxed it to zero stress. Plain r²SCAN then relaxed its atoms once more. Each site is a random hollow of a cell. The film only relaxes about the defect, and isn't melted or annealed with it, so an impurity that was there during growth may be bonded otherwise. The search can move the defect by a bond or more, and to another place at each charge. Our plane-wave PAW DFT code relaxed each charge at fixed volume and spin, first in r²SCAN (500 eV) from distorted starts and from the neighbouring charges' structures, and then in HSE06 (450 eV) from the best of those, at Γ. Spin–orbit coupling and zero-point motion are left out. Charged cells have Kumagai and Oba's correction, and vertical levels that of Gake et al., both in our own code, with the film's dielectric constants from perturbation theory in r²SCAN, at Γ in one to three of its cells.", "known_error": "In our tests, mostly on vacancies, H and main-group guests in oxides and nitrides, a site's thermodynamic level in HSE06 moved by 0.05 eV in VASP at the same structures (root mean square), by 0.2 in a cell four times as large, and by 0.2 with 60% more starts, which moved a mean of six sites by 0.1. Most hardly moved, and a few by 1 eV or more. Those starts moved HSE06's vertical levels by 0.4 eV, and formation energies in both HSE06 and r²SCAN by 0.2, apart from two sites in Si₃N₄. Where we compared them, HSE06's gaps of such cells lay from about 1.5 eV under measured ones (SiO₂ and AlN) to about 1 over (Nb₂O₅), so whether a level near an edge is in a real film's gap isn't settled.", "check_against_measurements": "In HSE06, eleven vertical levels in amorphous oxides were 0.9 eV from measured absorption, photoemission and detrapping energies (root mean square), which misses our bar of 0.6, though an absorption also has the attraction that these leave out. The error in a change was 1.2 eV, against 2.1 for predicting none. HSE06's thermodynamic levels in two silicate glasses failed against redox potentials in melts: under 80% of pairs were in order, and changes were worse than predicting none. A melt compensates each charge and these cells don't, and the errors follow the defect's charge, by about 1 eV for each unit.", "definitions": "A level is the Fermi level at which two relaxed charges are equal in energy, whatever barrier lies between them. A vertical level keeps the atoms of its first charge, and has no attraction between electron and hole. Each method's edges are its own highest filled and lowest empty levels of the same cell with nothing added. They can be tail states, and they and the film's own traps can lie on the miscoordinated atoms that a fast quench leaves. U is the level at which a charge gains an electron less that at which it loses one. It is given only at sites where every carrier is on or beside the defect, and the spin on the Na changes in both steps with no bond between anions made or broken, so its mean needn't be the difference of the mean levels. A carrier counts as spread if under about half of it lies in a sphere of 15 atoms' volume. So small a cell can't hold a shallow, hydrogen-like state. A state with no unpaired electron is spin-restricted. Each method has its own state of each charge, which is the lowest that it found, except that one with a spread carrier has to be 0.7 eV lower to count, and one with a carrier trapped elsewhere 0.5 eV. Charges that weren't tried can be lower, as the film itself can trap further carriers. A bond is any contact within 0.45 Å of the covalent radii's sum that no third atom bridges at over 80°. Formation energies have the Fermi level at the method's own valence edge, and exchange atoms with bcc Na. They leave out what the glass itself gained, where undoing the defect shows a gain. If the Na held all the change, its formal valence would be the charge.", "charges_tried": ["+1", "0"], "sites": 6, "levels": [{"charges": "+1/0", "above_valence_edge_in_hse06_ev": {"mean": 3.55, "standard_deviation": 0.07, "sites": 6}, "below_conduction_edge_in_hse06_ev": {"mean": 0.69, "standard_deviation": 0.09, "sites": 6}, "above_valence_edge_by_site_in_hse06_ev": [3.56, 3.58, 3.55, 3.41, 3.57, 3.64], "above_valence_edge_where_all_carriers_are_on_or_beside_the_defect_in_hse06_ev": {"mean": 3.64, "sites": 1}, "above_valence_edge_in_r2scan_ev": {"mean": 2.84, "standard_deviation": 0.01, "sites": 6}, "notes_on_hse06": ["At 5 of the 6 sites a carrier lies mainly on the film's atoms beyond the defect's first neighbours at charge 0, in a trap that the film has anyway or that the defect made.", "At 1 of the 6 sites the spin changes on the atoms beside the Na, and hardly on the Na itself."]}], "vertical_levels": [{"from_charge": "0", "to_charge": "+1", "above_valence_edge_in_hse06_ev": {"mean": 2.64, "sites": 1}, "below_conduction_edge_in_hse06_ev": {"mean": 1.54, "sites": 1}, "above_valence_edge_by_site_in_hse06_ev": [null, null, null, null, null, 2.64], "notes_on_hse06": ["At 5 of the 6 sites there is no value, as a carrier lay away from the defect, the orbital nearest the gap wasn't the defect's, the changed state wasn't found on it, or a calculation failed. The mean leaves such sites out."]}], "states_in_hse06": [{"charge": "+1", "sites_where_it_is_the_lowest_of_the_charges_tried_somewhere_in_the_gap": 6, "sites_by_unpaired_electrons": {"0": 6}, "bonds_of_the_added_Na": {"O": {"mean_number": 5.5, "mean_length_angstrom": 2.35}}, "formation_energy_in_r2scan_ev": {"mean": -4.25, "standard_deviation": 0.72, "sites": 6}}, {"charge": "0", "sites_by_where_its_carriers_lie": {"some trapped elsewhere in the film": 5, "on or beside the defect": 1}, "sites_where_it_is_the_lowest_of_the_charges_tried_somewhere_in_the_gap": 6, "sites_by_unpaired_electrons": {"1": 6}, "sites_by_element_with_most_spin": {"Ti": 6}, "the_guests_spin_and_bonds_are_of": "the 1 of these sites with no carrier elsewhere", "spin_on_the_added_Na_where_the_state_has_unpaired_electrons": {"mean": 0.02, "sites": 1}, "bonds_of_the_added_Na": {"O": {"mean_number": 7.0, "mean_length_angstrom": 2.37}}, "formation_energy_in_r2scan_ev": {"mean": -1.41, "standard_deviation": 0.72, "sites": 6}}], "film": {"cells": 6, "atoms_in_a_cell": {"O": 72, "Ti": 36}, "atoms_of_all_its_cells_by_number_of_bonds_in_r2scan": {"O": {"2": 92, "3": 292, "4": 48}, "Ti": {"4": 3, "5": 57, "6": 137, "7": 19}}, "density_in_r2scan_rvv10_g_per_cm3": 3.85, "static_dielectric_constant_in_r2scan": 33.0, "electronic_dielectric_constant_in_r2scan": 5.6, "gap_in_hse06_ev": 4.24, "gap_in_r2scan_ev": 2.98, "cells_found_to_trap_one_hole_stably_with_nothing_added_in_hse06": "6 of 6", "level_of_that_hole_above_valence_edge_in_hse06_ev": {"mean": 1.12, "standard_deviation": 0.08, "sites": 6}, "cells_found_to_trap_one_electron_stably_with_nothing_added_in_hse06": "6 of 6", "level_of_that_electron_above_valence_edge_in_hse06_ev": {"mean": 3.54, "standard_deviation": 0.08, "sites": 6}}, "run_times": ["a batch of r²SCAN relaxations in our DFT code, 48 runs (108 to 109 atoms): 12 to 694 s each on 16 vCPUs (AMD EPYC).", "a batch of HSE06 relaxations in our DFT code, 27 runs (108 to 109 atoms): 41 to 536 s each on 16 vCPUs (AMD EPYC).", "a batch of HSE06 single points in our DFT code (109 atoms): 30 s on 16 vCPUs (AMD EPYC)."]}